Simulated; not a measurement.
{"formula": "BaAuSe3", "space_group": "P2_1/m", "property": "orbital make-up of the electronic states", "method": {"name": "r²SCAN+rVV10, with Löwdin's projections of the states", "program": "our DFT code", "known_error": "In our tests on 61 crystals, our DFT code and VASP agreed within 0.05 eV on a centre and 1 point on a share nine times in ten, but another choice of orbitals often changes a share by 10 to 60% of itself, and typically moves a centre by 0.1 eV, or by 0.3 for an early metal's d and 0.7 for a metal's p."}, "notes": ["Our DFT code projects the states on free atoms' orbitals, made orthogonal by Löwdin's method, and our own script averages over energy, so counts and shares are approximate.", "A shell's centre is the mean energy of the middle 80% of its filled states, over all its element's atoms, and its marks are the means around their 10% and 90% points. Its count includes its share of the bonds, so a formally empty shell has one too.", "Energies are from the Fermi level, and states are counted down to −12 eV, or −17 for Ba 5p and Se 4p. A shell may have gaps between its marks, so its centre is a mean and needn't be a level. Weight in a distant band can pull a mark far out, and the centre too.", "Densities of states are of both spins, and are converged to about 5%, except beside narrow peaks and in dips. Those at the Fermi level are averaged over about 0.1 eV, so beside a steep edge they take in its tail.", "The rest of the states lies in shells that aren't named, such as most elements' outer s, or in no orbital, as between the atoms. Most metals' empty p shells aren't projected on, so their neighbours' counts and shares take in part of that weight.", "The empty d shell of Ba is projected on for the shares, and not for the counts.", "The d shell of Ba is wide enough to take in part of the neighbours' states, so its weight at the Fermi level can be too high.", "These states are calculated without spin–orbit coupling, which would split Au 5d, Ba 5p and Se 4p."], "values": {"filled_shells": {"Ba 5p": {"electrons_per_atom": 6.0, "centre_eV": -13.26, "lower_mark_eV": -13.9, "upper_mark_eV": -12.5}, "Au 5d": {"electrons_per_atom": 9.5, "centre_eV": -4.42, "lower_mark_eV": -5.9, "upper_mark_eV": -2.6}, "Se 4p": {"electrons_per_atom": 4.7, "centre_eV": -3.03, "lower_mark_eV": -6.1, "upper_mark_eV": -1.0}}, "states_at_the_fermi_level_per_eV_per_atom": 0.11, "mean_states_per_eV_per_atom_in_ranges_from_the_fermi_level": {"−1.5 to 0 eV": 0.43, "−0.3 to 0 eV": 0.11, "0 to 0.3 eV": 0.11, "0 to 1.5 eV": 0.22}, "shares_at_the_fermi_level_percent": {"Se 4p": 67, "Au 5d": 20, "Ba 5d": 4, "the rest": 9}, "states_at_the_fermi_level_per_eV_per_atom_of_its_element": {"Ba 5d": 0.019, "Au 5d": 0.11, "Se 4p": 0.12}}, "structure": {"cell": {"a": 5.416, "b": 5.429, "c": 10.54, "beta": 100.2}, "sites": [["Ba", "2e", -0.0036, 0.25, 0.2763], ["Au", "2e", 0.5805, 0.25, 0.887], ["Se", "2e", 0.1975, 0.25, 0.5974], ["Se", "2e", 0.4289, 0.25, 0.0935], ["Se", "2e", 0.644, 0.25, 0.6604]], "relaxed_in": "r²SCAN+rVV10", "starting_structure": "a calculated one from the Alexandria database"}, "ground_state": {"method": "r²SCAN+rVV10", "program": "our DFT code", "energy_above_hull_meV_per_atom": 112, "magnetic_order": "none"}, "notes_on_the_results": {"notes": ["Within 1.5 eV of the Fermi level the density of states, per eV and atom and averaged over about 0.1 eV, is highest (1.14) at the lower end of that range. Within 1.5 eV of the Fermi level it is lowest (0.10) at +0.05 eV."]}, "run_times": {"this_property": ["Our DFT code, r²SCAN+rVV10 single point with density of states, 2 runs (10 atoms, 196 k-points, 1,092-point k-mesh for the density of states): 54 to 58 s each on 16 vCPUs (AMD EPYC).", "Of these, the runs added for the analysis of the shells (methods run: r²SCAN+rVV10) used 14 vCPU-minutes.", "Of these, the runs added for the analysis of the Fermi level (methods run: r²SCAN+rVV10) used 15 vCPU-minutes.", "A calculation may also rest on runs that weren't added for it."]}}